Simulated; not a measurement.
{"series": "Core levels of the products of the adsorption of SiMe3Cl on hydroxylated Al₂O₃", "what_changes": "its form and face", "about": "These values are gathered from the members' own records, and the series may have further members that aren't given here. A pair of members is compared in the methods that have both. The methods disagree on it if two put it in opposite orders, each by more than any stated margin, and it's otherwise too close to tell if one is within that margin. Signs are counted likewise. A percentage is null where the mean size is within the margin. Agreement between methods doesn't show that they're right.", "quantities": [{"quantity": "Si 2p3/2 binding energy from the clean face's vacuum level, in eV", "methods_and_checks": ["Plane-wave PAW DFT in VASP 6.6.1, as the difference of total energies with and without a core hole, corrected on a surface for the hole's periodic images. Each functional takes the same structure, which r²SCAN+rVV10 in our DFT code relaxed, mostly from a learned potential's proposal. Each element's binding energies are tied to one measured line, so the functionals' agreement on their size shows little, and it's their changes between members that test them. The runs have a frozen core, and on our test molecules r²SCAN's 2p shifts of Al, Si, P and S were on average 6 to 7% larger than all-electron PySCF's, by up to 0.6 eV, and some metals' were off by as large a share or more. A small shift whose initial- and final-state parts nearly cancel can be off by a larger one. A member with unlike atoms of an element gives the sort that its note names. Unless the quantity names an element, that atom can be of another element from one member to the next, as the one that binds comes first. Outside metals each face has its own zero, its vacuum level, so a change of binding energy between faces includes that of their potentials, and spectra wouldn't show it as it stands. Members can differ in their site and coverage, and their own records have the known errors."], "members": [{"member": "hydroxylated α-Al₂O₃(1-102), with 4.1 terminal OH and 4.1 bridging OH per nm²", "note": "2p3/2 of Si in C3H9Si, bonded to 3 C, and to O of the surface; its sort is unchecked against measurements", "r²SCAN": 106.32, "HSE06": 106.35, "PBEsol": 106.21}, {"member": "amorphous Al₂O₃ with 7.2 OH per nm²", "note": "2p3/2 of Si in C3H9Si, bonded to 3 C, and to O of the surface; its sort is unchecked against measurements", "r²SCAN": 105.68, "HSE06": 105.7, "PBEsol": 105.62}], "agreement": {"margin": 0.1, "all methods": {"on_each_member's_sign": {"agree": 2, "disagree": 0}, "on_each_pair's_order": {"agree": 1, "disagree": 0}}, "HSE06 against r²SCAN": {"on_each_member's_sign": {"agree": 2, "disagree": 0}, "on_each_pair's_order": {"agree": 1, "disagree": 0}, "mean_difference": 0.025, "mean_absolute_difference_as_percent_of_the_mean_size": 0.0, "mean_absolute_difference_in_changes_between_members_as_percent_of_their_mean_size": 1.6}, "PBEsol against r²SCAN": {"on_each_member's_sign": {"agree": 2, "disagree": 0}, "on_each_pair's_order": {"agree": 1, "disagree": 0}, "mean_difference": -0.085, "mean_absolute_difference_as_percent_of_the_mean_size": 0.1, "mean_absolute_difference_in_changes_between_members_as_percent_of_their_mean_size": 7.8}}}, {"quantity": "shift from free SiMe3Cl's Si bonded to 3 C and Cl, in eV", "methods_and_checks": ["Plane-wave PAW DFT in VASP 6.6.1, as the difference of total energies with and without a core hole, corrected on a surface for the hole's periodic images. Each functional takes the same structure, which r²SCAN+rVV10 in our DFT code relaxed, mostly from a learned potential's proposal. Each element's binding energies are tied to one measured line, so the functionals' agreement on their size shows little, and it's their changes between members that test them. The runs have a frozen core, and on our test molecules r²SCAN's 2p shifts of Al, Si, P and S were on average 6 to 7% larger than all-electron PySCF's, by up to 0.6 eV, and some metals' were off by as large a share or more. A small shift whose initial- and final-state parts nearly cancel can be off by a larger one. A member with unlike atoms of an element gives the sort that its note names. Unless the quantity names an element, that atom can be of another element from one member to the next, as the one that binds comes first. Outside metals each face has its own zero, its vacuum level, so a change of binding energy between faces includes that of their potentials, and spectra wouldn't show it as it stands. Members can differ in their site and coverage, and their own records have the known errors."], "members": [{"member": "hydroxylated α-Al₂O₃(1-102), with 4.1 terminal OH and 4.1 bridging OH per nm²", "note": "2p3/2 of Si in C3H9Si, bonded to 3 C, and to O of the surface; counted from free SiMe3Cl's Si bonded to 3 C and Cl; its sort is unchecked against measurements", "r²SCAN": -0.6, "HSE06": -0.6, "PBEsol": -0.68}, {"member": "amorphous Al₂O₃ with 7.2 OH per nm²", "note": "2p3/2 of Si in C3H9Si, bonded to 3 C, and to O of the surface; counted from free SiMe3Cl's Si bonded to 3 C and Cl; its sort is unchecked against measurements", "r²SCAN": -1.24, "HSE06": -1.25, "PBEsol": -1.27}], "agreement": {"margin": 0.1, "all methods": {"on_each_member's_sign": {"agree": 2, "disagree": 0}, "on_each_pair's_order": {"agree": 1, "disagree": 0}}, "HSE06 against r²SCAN": {"on_each_member's_sign": {"agree": 2, "disagree": 0}, "on_each_pair's_order": {"agree": 1, "disagree": 0}, "mean_difference": -0.005, "mean_absolute_difference_as_percent_of_the_mean_size": 0.5, "mean_absolute_difference_in_changes_between_members_as_percent_of_their_mean_size": 1.6}, "PBEsol against r²SCAN": {"on_each_member's_sign": {"agree": 2, "disagree": 0}, "on_each_pair's_order": {"agree": 1, "disagree": 0}, "mean_difference": -0.055, "mean_absolute_difference_as_percent_of_the_mean_size": 6.0, "mean_absolute_difference_in_changes_between_members_as_percent_of_their_mean_size": 7.8}}}, {"quantity": "Cl 2p3/2 binding energy from the clean face's vacuum level, in eV", "methods_and_checks": ["Plane-wave PAW DFT in VASP 6.6.1, as the difference of total energies with and without a core hole, corrected on a surface for the hole's periodic images. Each functional takes the same structure, which r²SCAN+rVV10 in our DFT code relaxed, mostly from a learned potential's proposal. Each element's binding energies are tied to one measured line, so the functionals' agreement on their size shows little, and it's their changes between members that test them. The runs have a frozen core, and on our test molecules r²SCAN's 2p shifts of Al, Si, P and S were on average 6 to 7% larger than all-electron PySCF's, by up to 0.6 eV, and some metals' were off by as large a share or more. A small shift whose initial- and final-state parts nearly cancel can be off by a larger one. A member with unlike atoms of an element gives the sort that its note names. Unless the quantity names an element, that atom can be of another element from one member to the next, as the one that binds comes first. Outside metals each face has its own zero, its vacuum level, so a change of binding energy between faces includes that of their potentials, and spectra wouldn't show it as it stands. Members can differ in their site and coverage, and their own records have the known errors."], "members": [{"member": "hydroxylated α-Al₂O₃(1-102), with 4.1 terminal OH and 4.1 bridging OH per nm²", "note": "2p3/2 of Cl, bonded to Al of the surface; its sort is unchecked against measurements", "r²SCAN": 203.63, "HSE06": 203.59, "PBEsol": 203.65}, {"member": "amorphous Al₂O₃ with 7.2 OH per nm²", "note": "2p3/2 of Cl (which has no bond to the surface); its sort is unchecked against measurements", "r²SCAN": 203.17, "HSE06": 203.11, "PBEsol": 203.23}], "agreement": {"margin": 0.1, "all methods": {"on_each_member's_sign": {"agree": 2, "disagree": 0}, "on_each_pair's_order": {"agree": 1, "disagree": 0}}, "HSE06 against r²SCAN": {"on_each_member's_sign": {"agree": 2, "disagree": 0}, "on_each_pair's_order": {"agree": 1, "disagree": 0}, "mean_difference": -0.05, "mean_absolute_difference_as_percent_of_the_mean_size": 0.0, "mean_absolute_difference_in_changes_between_members_as_percent_of_their_mean_size": 4.3}, "PBEsol against r²SCAN": {"on_each_member's_sign": {"agree": 2, "disagree": 0}, "on_each_pair's_order": {"agree": 1, "disagree": 0}, "mean_difference": 0.04, "mean_absolute_difference_as_percent_of_the_mean_size": 0.0, "mean_absolute_difference_in_changes_between_members_as_percent_of_their_mean_size": 8.7}}}, {"quantity": "shift from free SiMe3Cl's Cl bonded to Si, in eV", "methods_and_checks": ["Plane-wave PAW DFT in VASP 6.6.1, as the difference of total energies with and without a core hole, corrected on a surface for the hole's periodic images. Each functional takes the same structure, which r²SCAN+rVV10 in our DFT code relaxed, mostly from a learned potential's proposal. Each element's binding energies are tied to one measured line, so the functionals' agreement on their size shows little, and it's their changes between members that test them. The runs have a frozen core, and on our test molecules r²SCAN's 2p shifts of Al, Si, P and S were on average 6 to 7% larger than all-electron PySCF's, by up to 0.6 eV, and some metals' were off by as large a share or more. A small shift whose initial- and final-state parts nearly cancel can be off by a larger one. A member with unlike atoms of an element gives the sort that its note names. Unless the quantity names an element, that atom can be of another element from one member to the next, as the one that binds comes first. Outside metals each face has its own zero, its vacuum level, so a change of binding energy between faces includes that of their potentials, and spectra wouldn't show it as it stands. Members can differ in their site and coverage, and their own records have the known errors."], "members": [{"member": "hydroxylated α-Al₂O₃(1-102), with 4.1 terminal OH and 4.1 bridging OH per nm²", "note": "2p3/2 of Cl, bonded to Al of the surface; counted from free SiMe3Cl's Cl bonded to Si; its sort is unchecked against measurements", "r²SCAN": -1.69, "HSE06": -1.71, "PBEsol": -1.68}, {"member": "amorphous Al₂O₃ with 7.2 OH per nm²", "note": "2p3/2 of Cl (which has no bond to the surface); counted from free SiMe3Cl's Cl bonded to Si; its sort is unchecked against measurements", "r²SCAN": -2.15, "HSE06": -2.19, "PBEsol": -2.1}], "agreement": {"margin": 0.1, "all methods": {"on_each_member's_sign": {"agree": 2, "disagree": 0}, "on_each_pair's_order": {"agree": 1, "disagree": 0}}, "HSE06 against r²SCAN": {"on_each_member's_sign": {"agree": 2, "disagree": 0}, "on_each_pair's_order": {"agree": 1, "disagree": 0}, "mean_difference": -0.03, "mean_absolute_difference_as_percent_of_the_mean_size": 1.6, "mean_absolute_difference_in_changes_between_members_as_percent_of_their_mean_size": 4.3}, "PBEsol against r²SCAN": {"on_each_member's_sign": {"agree": 2, "disagree": 0}, "on_each_pair's_order": {"agree": 1, "disagree": 0}, "mean_difference": 0.03, "mean_absolute_difference_as_percent_of_the_mean_size": 1.6, "mean_absolute_difference_in_changes_between_members_as_percent_of_their_mean_size": 8.7}}}, {"quantity": "C 1s binding energy from the clean face's vacuum level, in eV", "methods_and_checks": ["Plane-wave PAW DFT in VASP 6.6.1, as the difference of total energies with and without a core hole, corrected on a surface for the hole's periodic images. Each functional takes the same structure, which r²SCAN+rVV10 in our DFT code relaxed, mostly from a learned potential's proposal. Each element's binding energies are tied to one measured line, so the functionals' agreement on their size shows little, and it's their changes between members that test them. The runs have a frozen core, and on our test molecules r²SCAN's 2p shifts of Al, Si, P and S were on average 6 to 7% larger than all-electron PySCF's, by up to 0.6 eV, and some metals' were off by as large a share or more. A small shift whose initial- and final-state parts nearly cancel can be off by a larger one. A member with unlike atoms of an element gives the sort that its note names. Unless the quantity names an element, that atom can be of another element from one member to the next, as the one that binds comes first. Outside metals each face has its own zero, its vacuum level, so a change of binding energy between faces includes that of their potentials, and spectra wouldn't show it as it stands. Members can differ in their site and coverage, and their own records have the known errors."], "members": [{"member": "hydroxylated α-Al₂O₃(1-102), with 4.1 terminal OH and 4.1 bridging OH per nm²", "note": "1s of C in C3H9Si, bonded to 3 H and Si; its sort is unchecked against measurements", "r²SCAN": 289.47, "HSE06": 289.5, "PBEsol": 289.47}, {"member": "amorphous Al₂O₃ with 7.2 OH per nm²", "note": "1s of C in C3H9Si, bonded to 3 H and Si; its sort is unchecked against measurements", "r²SCAN": 289.16, "HSE06": 289.19, "PBEsol": 289.17}], "agreement": {"margin": 0.1, "all methods": {"on_each_member's_sign": {"agree": 2, "disagree": 0}, "on_each_pair's_order": {"agree": 1, "disagree": 0}}, "HSE06 against r²SCAN": {"on_each_member's_sign": {"agree": 2, "disagree": 0}, "on_each_pair's_order": {"agree": 1, "disagree": 0}, "mean_difference": 0.03, "mean_absolute_difference_as_percent_of_the_mean_size": 0.0, "mean_absolute_difference_in_changes_between_members_as_percent_of_their_mean_size": 0.0}, "PBEsol against r²SCAN": {"on_each_member's_sign": {"agree": 2, "disagree": 0}, "on_each_pair's_order": {"agree": 1, "disagree": 0}, "mean_difference": 0.005, "mean_absolute_difference_as_percent_of_the_mean_size": 0.0, "mean_absolute_difference_in_changes_between_members_as_percent_of_their_mean_size": 3.2}}}, {"quantity": "shift from free SiMe3Cl's C bonded to 3 H and Si, in eV", "methods_and_checks": ["Plane-wave PAW DFT in VASP 6.6.1, as the difference of total energies with and without a core hole, corrected on a surface for the hole's periodic images. Each functional takes the same structure, which r²SCAN+rVV10 in our DFT code relaxed, mostly from a learned potential's proposal. Each element's binding energies are tied to one measured line, so the functionals' agreement on their size shows little, and it's their changes between members that test them. The runs have a frozen core, and on our test molecules r²SCAN's 2p shifts of Al, Si, P and S were on average 6 to 7% larger than all-electron PySCF's, by up to 0.6 eV, and some metals' were off by as large a share or more. A small shift whose initial- and final-state parts nearly cancel can be off by a larger one. A member with unlike atoms of an element gives the sort that its note names. Unless the quantity names an element, that atom can be of another element from one member to the next, as the one that binds comes first. Outside metals each face has its own zero, its vacuum level, so a change of binding energy between faces includes that of their potentials, and spectra wouldn't show it as it stands. Members can differ in their site and coverage, and their own records have the known errors."], "members": [{"member": "hydroxylated α-Al₂O₃(1-102), with 4.1 terminal OH and 4.1 bridging OH per nm²", "note": "1s of C in C3H9Si, bonded to 3 H and Si; counted from free SiMe3Cl's C bonded to 3 H and Si; its sort is unchecked against measurements", "r²SCAN": -0.67, "HSE06": -0.67, "PBEsol": -0.73}, {"member": "amorphous Al₂O₃ with 7.2 OH per nm²", "note": "1s of C in C3H9Si, bonded to 3 H and Si; counted from free SiMe3Cl's C bonded to 3 H and Si; its sort is unchecked against measurements", "r²SCAN": -0.99, "HSE06": -0.98, "PBEsol": -1.02}], "agreement": {"margin": 0.1, "all methods": {"on_each_member's_sign": {"agree": 2, "disagree": 0}, "on_each_pair's_order": {"agree": 1, "disagree": 0}}, "HSE06 against r²SCAN": {"on_each_member's_sign": {"agree": 2, "disagree": 0}, "on_each_pair's_order": {"agree": 1, "disagree": 0}, "mean_difference": 0.005, "mean_absolute_difference_as_percent_of_the_mean_size": 0.6, "mean_absolute_difference_in_changes_between_members_as_percent_of_their_mean_size": 3.1}, "PBEsol against r²SCAN": {"on_each_member's_sign": {"agree": 2, "disagree": 0}, "on_each_pair's_order": {"agree": 1, "disagree": 0}, "mean_difference": -0.045, "mean_absolute_difference_as_percent_of_the_mean_size": 5.4, "mean_absolute_difference_in_changes_between_members_as_percent_of_their_mean_size": 9.4}}}, {"quantity": "shift from the substrate's own line, of a surface atom that the species has changed, in eV", "methods_and_checks": ["Plane-wave PAW DFT in VASP 6.6.1, as the difference of total energies with and without a core hole, corrected on a surface for the hole's periodic images. Each functional takes the same structure, which r²SCAN+rVV10 in our DFT code relaxed, mostly from a learned potential's proposal. Each element's binding energies are tied to one measured line, so the functionals' agreement on their size shows little, and it's their changes between members that test them. The runs have a frozen core, and on our test molecules r²SCAN's 2p shifts of Al, Si, P and S were on average 6 to 7% larger than all-electron PySCF's, by up to 0.6 eV, and some metals' were off by as large a share or more. A small shift whose initial- and final-state parts nearly cancel can be off by a larger one. A member with unlike atoms of an element gives the sort that its note names. Unless the quantity names an element, that atom can be of another element from one member to the next, as the one that binds comes first. Outside metals each face has its own zero, its vacuum level, so a change of binding energy between faces includes that of their potentials, and spectra wouldn't show it as it stands. Members can differ in their site and coverage, and their own records have the known errors."], "members": [{"member": "hydroxylated α-Al₂O₃(1-102), with 4.1 terminal OH and 4.1 bridging OH per nm²", "note": "2p3/2 of surface Al bonded to 5 O, and to Cl of the species; its sort is unchecked against measurements", "r²SCAN": 0.24, "HSE06": 0.26, "PBEsol": 0.23}, {"member": "amorphous Al₂O₃ with 7.2 OH per nm²", "note": "1s of surface O bonded to Al, and to Si of the species; its sort is unchecked against measurements", "r²SCAN": 0.02, "HSE06": -0.01, "PBEsol": 0.04}], "agreement": {"margin": 0.1, "all methods": {"on_each_member's_sign": {"agree": 1, "disagree": 0, "too_close_to_tell": 1}, "on_each_pair's_order": {"agree": 1, "disagree": 0}}, "HSE06 against r²SCAN": {"on_each_member's_sign": {"agree": 1, "disagree": 0, "too_close_to_tell": 1}, "on_each_pair's_order": {"agree": 1, "disagree": 0}, "mean_difference": -0.005, "mean_absolute_difference_as_percent_of_the_mean_size": 19.2, "mean_absolute_difference_in_changes_between_members_as_percent_of_their_mean_size": 22.7}, "PBEsol against r²SCAN": {"on_each_member's_sign": {"agree": 1, "disagree": 0, "too_close_to_tell": 1}, "on_each_pair's_order": {"agree": 1, "disagree": 0}, "mean_difference": 0.005, "mean_absolute_difference_as_percent_of_the_mean_size": 11.5, "mean_absolute_difference_in_changes_between_members_as_percent_of_their_mean_size": 13.6}}}]}